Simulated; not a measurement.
{"formula": "Fe3O2(BO3)", "space_group": "Pbam", "property": "Bader charges", "method": {"name": "r²SCAN+U (U = 2.5 eV on Fe), with Bader's analysis of the density", "program": "our DFT code", "known_error": "In our tests on over 100 crystals, our DFT code's and VASP's mean charges of an element differed by 0.01 e in the median, and by about 0.3 e at most, in perchlorates, where our DFT code's match a calculation with all the electrons."}, "notes": ["Sites are numbered by element in the order of the structure's list, and are given only where an element's atoms differ by 0.05 e or more.", "A Bader charge is not an oxidation state: in a salt it's usually smaller, and in an alloy it also counts how the atoms share the space.", "Our own script averages the atoms' charges, and gives any maximum of the density on a bond between two like atoms of a non-metal or metalloid to those atoms.", "The remaining notes are on the crystal's structure and ground state.", "In our tests on oxides, the gap in r²SCAN with a U missed measured ones by 0.5 eV on average, and was about as often too wide as too narrow.", "r²SCAN+U can choose the wrong magnetic order, or give one to a crystal that really has none."], "caution": "The crystal's structure or ground state is in some doubt; see the notes after the results.", "values": {"mean_charges_e": {"Fe": 1.63, "B": 2.41, "O": -1.46}, "charges_of_unlike_sites_e": {"Fe1": 1.53, "Fe2": 1.48, "Fe3": 1.91, "Fe4": 1.48, "O1": -1.55, "O2": -1.53, "O3": -1.53, "O4": -1.35, "O5": -1.34}, "mean_basin_volumes_Å3": {"Fe": 8.8, "B": 1.6, "O": 12.4}}, "structure": {"cell": {"a": 9.513, "b": 12.316, "c": 3.08}, "sites": [["Fe", "2a", 0, 0, 0], ["Fe", "2d", 0, 0.5, 0.5], ["Fe", "4g", 0.2444, 0.387, 0], ["Fe", "4h", -0.0018, 0.2261, 0.5], ["B", "4g", 0.2349, 0.638, 0], ["O", "4g", 0.1209, 0.1383, 0], ["O", "4g", 0.1598, 0.542, 0], ["O", "4g", 0.1628, 0.7352, 0], ["O", "4h", 0.1174, 0.918, 0.5], ["O", "4h", 0.1105, 0.3595, 0.5]], "relaxed_in": "r²SCAN+U (U = 2.5 eV on Fe)", "starting_structure": "a measured one from the Crystallography Open Database"}, "ground_state": {"method": "r²SCAN+U", "program": "our DFT code", "energy_above_hull_meV_per_atom": 0, "magnetic_order": "antiferromagnetic"}, "notes_on_the_results": {"notes": ["The remaining notes are on the crystal's structure and ground state.", "The lowest calculated mixture of competing phases rests on the fitted energy of Fe, with which that metal's compounds are usually off by 0.1 eV for each of its atoms, and seldom by over 0.3. Alloys and other metal-rich compounds of Fe are left out in r²SCAN+U, and one of them might lower the mixture.", "In its magnetic order, a distortion shifts atoms by up to 0.03 Å, which is averaged out in the structure that is given."]}, "run_times": {"this_property": ["Our DFT code, r²SCAN+U single point with Bader charges (72 atoms, 48 k-points, spin-polarised): 8.2 min on 16 vCPUs (AMD EPYC)."]}}